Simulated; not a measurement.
{"formula": "K2UCl6", "space_group": "P-1", "property": "lattice thermal conductivity", "of": {"temperature_K": 300}, "method": {"name": "the phonons' Boltzmann equation with three-phonon, four-phonon and isotope scattering but none by spins, and wave-like tunnelling between branches, on forces from r²SCAN+U", "program": "The DFT code, phono3py 4.13 and FourPhonon 1.3, with our own scripts for the force constants", "known_error": "In our tests near 300 K, some in PBEsol, crystals that were too anharmonic for this method or had imaginary modes came out at 0.3 to 4 times the measured value."}, "notes": ["The crystal is taken as perfectly ordered, and any mixing of its elements on one kind of site, as in a solid solution, would usually lower the conductivity, and greatly if their masses differ widely.", "The forces are those of the ferromagnetic state that was calculated, at 0 K. Heat that the spins carry is left out, and so is their scattering of phonons. That scattering would lower the lattice's part, above all where the spins are disordered. In our test at 300 K, MnF₂, MnO and MnTe, and NiO and Fe₂O₃ with a U, came out at 0.7 to 1.4 times their measured conductivities, but Cr₂O₃ at 3.4 times.", "An element's sites are numbered in the order in which the structure lists them.", "Wavevectors q are in the reciprocal axes of the conventional cell.", "The vibrations are calculated without spin–orbit coupling, which can shift them with such heavy atoms.", "The remaining notes are on the crystal's structure and ground state.", "The ground state's moments on uranium are the spins alone, without the orbital moments that spin–orbit coupling brings. The real moments on uranium, and their order, may be quite different, or they may vanish.", "An order of f orbitals can distort a crystal far more here than it really does.", "In our tests on UO₂, CeO₂ and CeF₃, the gap in r²SCAN+U was about 1 to 3 eV too narrow (against the measured gaps in Chen and Kaltsoyannis, J. Phys. Chem. C 126, 11426, 2022; Lukens et al., Chemical Science, 2023; and Itoh et al., Journal of Luminescence, 2009).", "With spin–orbit coupling a gap in r²SCAN+U is usually too narrow, so it needn't be nearer the real one than the gap without.", "r²SCAN+U can choose the wrong magnetic order, or give one to a crystal that really has none."], "caution": "Some of these results are doubtful; see the notes after them.", "structure": {"cell": {"a": 6.381, "b": 7.552, "c": 7.636, "alpha": 60.4, "beta": 65.81, "gamma": 80.97}, "sites": [["K", "2i", 0.1574, 0.6738, 0.6144], ["U", "1a", 0, 0, 0], ["Cl", "2i", 0.2235, 0.0738, 0.1815], ["Cl", "2i", 0.2289, 0.6789, 0.0012], ["Cl", "2i", 0.2805, 0.2538, 0.5935]], "relaxed_in": "r²SCAN+U (U = 1 eV on uranium)", "starting_structure": "a calculated one, made by putting other elements into a structure from the Materials Project or the Crystallography Open Database and relaxing it with the learned potential PET-OMat"}, "values": {"conductivity_W_per_m_K": null}, "ground_state": {"method": "r²SCAN+U", "program": "dft", "energy_above_hull_meV_per_atom": 9, "magnetic_order": "ferromagnetic", "kind_of_order_is_decided_in_this_method": false}, "notes_on_the_results": {"notes": ["The conductivity isn't settled, since at 300 K the calculated widths of its phonons are on average 17.7% of their frequencies, counting none as over 100%, and we trust this perturbation theory only up to 8%. Without four-phonon scattering, whose calculated rates are unsure once they are so high, the mean width would be 11.5%. The fitted force constants give no imaginary phonon.", "The solution itself came to 0.34 W/(m K), as a mean over directions. That and the figures below may be far off, and count as no values. In our tests, crystals that were too anharmonic mostly came out at 0.4 to 0.9 times their measured conductivities, but CuI at 4 times. The force constants were fitted to the forces in 158 randomly displaced supercells, with Born charges found by perturbation theory with PBEsol+U, on the crystal as relaxed in that, with a U of 4 eV on uranium.", "By direction, the solution came to 0.26 W/(m K) along a, 0.42 along b and 0.33 along c, and its principal values are 0.25, 0.33 and 0.44. The lowest lies 14° from a.", "The heat capacity is 1.23 MJ/(m³ K). In displacements as large as classical thermal motion's, the cubic forces are 25% of the harmonic ones. The strongest bonds set that figure, which says little of a loosely held atom. Over all the modes, most of which carry little heat, the phonons' widths are on average 17.7% of their frequencies, and would be 11.5% without four-phonon scattering. Four-phonon collisions make 34% of the scattering of those that carry the heat.", "Half of the heat is carried by phonons below 24 cm⁻¹, and nine tenths below 254, in a spectrum that reaches 296 and whose widest gap runs from 162 to 213. Half is carried by free paths of over 1.9 nm, in modes that hold 2.6% of the heat capacity. Half is carried by phonons that are faster than 1.1 km/s, and half by those that live longer than 1.5 ps. These medians follow whichever modes still carry the heat, so more scattering can raise them.", "By frequency, in steps of 50 cm⁻¹ from zero, the shares of the heat are 64, 12, 7, 1, 5 and 11%. By branch, counted from the lowest at each wavevector, the first 6 carry 17, 24, 19, 2, 2 and 2%, and the other 21 together 33%.", "These are the 8 modes with the largest shares of the heat on this mesh of 1,089 wavevectors, each with its number of equivalent wavevectors, its frequency, speed and lifetime, and their joint share: branch 3 at q = (0, 1/11, 0), ×2, 11 cm⁻¹, 2.3 km/s, 16 ps, 2.2%; branch 2 at q = (0, 1/11, 0), ×2, 6 cm⁻¹, 1.3 km/s, 30 ps, 1.3%; branch 2 at q = (1/11, 0, 0), ×2, 5 cm⁻¹, 1.2 km/s, 28 ps, 1.2%; branch 1 at q = (0, 1/11, 0), ×2, 5 cm⁻¹, 1.1 km/s, 35 ps, 1.1%; branch 3 at q = (0, 0, 1/9), ×2, 12 cm⁻¹, 2.1 km/s, 8.9 ps, 1.1%; branch 3 at q = (1/11, 0, 0), ×2, 12 cm⁻¹, 2.5 km/s, 6.2 ps, 1.1%; branch 2 at q = (1/11, 1/11, 1/9), ×2, 8 cm⁻¹, 1.5 km/s, 16 ps, 1.0%; branch 3 at q = (0, 1/11, 1/9), ×2, 11 cm⁻¹, 1.9 km/s, 8.4 ps, 0.9%. The modes nearest Γ also stand for the longer waves that the mesh misses, so their shares, and those of the lowest frequencies, depend on the mesh. The four-phonon rates are sampled at random, so the lifetime and share of a mode that is scattered mostly that way can be far off.", "It would be 28% higher without four-phonon scattering, 1% higher with one isotope of each element, and 1% lower by relaxation times, which treat every collision as resisting the flow. Tunnelling between modes gives 51% of it, or 0.17 W/(m K), which is left out of the shares of the heat above. Our own correction for the longest sound waves, which phono3py's mesh samples poorly, gives 4% of the conductivity. In grains of 100 nm, whose walls scatter every phonon, it is 0.33 W/(m K), or 97% as much. That includes 0.17 W/(m K) of tunnelling, which was calculated again with the walls' scattering added to the modes' widths. Of the heat in those grains, tunnelling aside, half is carried below 26 cm⁻¹ and nine tenths below 260, and the lowest three branches carry 59%. With tunnelling, the conductivity within such a grain is 0.25 W/(m K) along a, 0.41 along b and 0.32 along c. Tunnelling isn't calculated again for the mean values without four-phonon scattering and with one isotope of each element, but is held at 0.17 W/(m K).", "By the fitted force constants, the lowest optical mode at Γ is 52 cm⁻¹, with 63% of its kinetic energy on Cl (32% on Cl2 and 16% on Cl3) and 37% on K; and the lowest mode of the waves that double the cell, at q = (1/2, 0, 0), is 12 cm⁻¹, with 44% of its kinetic energy on U, 39% on Cl (15% on Cl1 and 15% on Cl2) and 17% on K. Under 40 cm⁻¹ the fit can be off by tens of cm⁻¹, and can hide a weak instability. A mode can be low because its atoms are heavy, so these shares needn't show which atom is held most loosely.", "At 300 K its phonons are strongly damped. Heat then also shifts their frequencies, which is left out, and can change the value by a third or more.", "In its harmonic spectrum, by frozen waves, a mode at Γ or on the zone's boundary is too soft, beside the calculation's noise, to be sure of its frequency or that it's real.", "The remaining notes are on the crystal's structure and ground state.", "The crystal's relaxation moved far from the starting structure.", "The crystal's relaxation began in space group C2/m with 9 atoms in the primitive cell, and didn't keep that symmetry.", "The crystal lies 9 meV per atom above another structure of this formula, one from Alexandria in space group P2_1/c.", "The magnetic order is undecided, since the lowest states are too close to rank with confidence."]}, "run_times": {"this_property": ["Drawing of randomly displaced supercells: 1 s on 4 vCPUs (AMD EPYC).", "r²SCAN+U single point, 162 runs (spin-polarised): from 98 s (27 atoms, 2×2×2 k-mesh) to 58 min (45 atoms, 2×2×2 k-mesh) on 16 vCPUs, summing to 37 h.", "PBEsol+U single point, 4 runs (9 atoms, spin-polarised): from 12 s (3×3×3 k-mesh, light settings) to 4.7 min (36 k-points) on 4 vCPUs (Intel Xeon), summing to 5.6 min.", "PBEsol+U single point (9 atoms, 150 k-points, spin-polarised): 37 s on 16 vCPUs (Intel Xeon).", "PBEsol+U search for the lowest filling of the orbitals, 2 runs (9 atoms, 12 k-points, spin-polarised, light settings): 46 s to 2.1 min each on 4 vCPUs (Intel Xeon).", "PBEsol+U relaxation (9 atoms, 36 k-points, spin-polarised, 6 steps): 67 s on 16 vCPUs (Intel Xeon).", "PBEsol+U single point with band energies, 2 runs (9 atoms, 150 k-points, spin-polarised): 24 s (bands at 156 k-points) and 31 s (bands at 15 k-points) on 16 vCPUs.", "PBEsol+U DFPT permittivity and Born charges with their ground state (9 atoms, 36 k-points, 4×4×4 k-mesh for the field's response in a reduced basis, 288-point k-mesh for the sum of the electric susceptibility, spin-polarised): 2.6 min on 16 vCPUs (Intel Xeon).", "phono3py and FourPhonon, phonon Boltzmann transport with three-phonon scattering and randomly sampled four-phonon processes, after a fit of force constants to given forces (9 atoms, 1,089 three-phonon q-points): 9.6 min on 16 vCPUs (AMD EPYC).", "Together these used 591 vCPU-hours."]}}